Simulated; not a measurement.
{"material": "amorphous CaZrO₃ on 4H-SiC", "family": "amorphous insulators on GaN and silicon carbide", "design": {"channel": "4H-SiC", "host": "Zr", "guest": "Ca", "share": 0.5, "nitrogen": 0}, "what": "one periodic stack of amorphous CaZrO₃ and 4H-SiC(0001), with two interfaces", "formula": "Ca19Zr19C120H24O69Si120", "method": "Quenched from the melt with the learned potential PET-MAD, and partly relaxed in r²SCAN with the channel's inner planes held. The barriers use this stack's line-up, HSE06 edges for the channel, and dielectric-dependent PBE0 edges for the vibrating glass. The channel is two mirrored halves, whose backs are capped with hydrogen and face each other across a gap.", "check_against_measurements": {"summary": "Barriers for holes were compared with 18 photoemission values from three groups, mostly of simple oxides on GaN. A change of insulator within one group's values was 0.63 eV off, against 1.03 eV for predicting no change, but among the metal oxides alone it was hardly better than predicting no change. Barriers for electrons failed the same check (1.6 eV off, no better than no change), and oxynitrides, the interface's own dipole and the other properties are unchecked.", "properties": {"barrier for holes": {"bar": "missed, with an error in a change of 0.63 eV, where 0.5 was allowed and predicting no change gives 1.03", "least_change_taken_as_resolved": "0.65 eV"}}, "failed": {"barrier for electrons": "an error in a change of 1.63 eV, against a bar of 0.50 and 1.60 for predicting no change"}}, "known_limit": "Against 12 measured cases on GaN and SiC, ten of this method's conduction edges were within about 0.8 eV, as often high as low. MgO's was about 3 eV too low, and that of an oxide of Al and Ti 1.5 eV too high. So a change in the barrier for electrons between insulators was no better than predicting none.", "caveats": ["By our own rule, a cell is partly crystallised if its cations' strongest Bragg peak is over half a perfect crystal's. Glassy ones have 0.15 to 0.4 of it, and some lie between.", "The hybrid's gaps of these glasses can miss those of real films by about 2 eV either way. Silica's is 9.9 eV against a measured 8.9 (Afanas'ev and Stesmans, 2000), and MgO's barriers on GaN are 2.3 eV for holes and 0.1 for electrons, against a measured 1.2 and 2.8 (Supardan and colleagues, 2019)."], "quench_ps": 13.8, "partly_crystallised": false, "strongest_bragg_peak_of_the_cations": 0.284, "barriers_ev": {"electrons": -0.003, "holes": 2.717}, "r2scan_gap_at_one_k_point_ev": 2.054, "largest_force_left_ev_angstrom": 0.322, "structure_from_learned_potential": {"lattice_angstrom": [[9.228, 5.328, 0.0], [-9.228, 5.328, 0.0], [0.0, 0.0, 47.71]], "sites_fractional": [["Si", 0.9972, 0.5038, 0.5748], ["Si", 0.1696, 0.8349, 0.5745], ["Si", 0.0042, 0.0053, 0.5732], ["Si", 0.1652, 0.3379, 0.5749], ["Si", 0.3391, 0.6716, 0.5746], ["Si", 0.3358, 0.1691, 0.5738], ["Si", 0.4996, 0.5028, 0.5739], ["Si", 0.6721, 0.8412, 0.5744], ["Si", 0.502, 0.0005, 0.5747], ["Si", 0.6624, 0.3386, 0.5737], ["Si", 0.8317, 0.6705, 0.5747], ["Si", 0.8319, 0.1784, 0.5747], ["C", 0.1687, 0.6681, 0.5621], ["C", 0.335, 0.0005, 0.5614], ["C", 0.1685, 0.1718, 0.5614], ["C", 0.333, 0.5028, 0.5615], ["C", 0.5037, 0.8364, 0.5609], ["C", 0.4986, 0.3371, 0.5603], ["C", 0.6674, 0.6716, 0.5614], ["C", 0.8373, 0.0093, 0.562], ["C", 0.664, 0.1707, 0.5613], ["C", 0.8323, 0.5044, 0.5613], ["C", 0.0014, 0.8358, 0.5615], ["C", 0.9999, 0.3389, 0.5612], ["Si", 0.167, 0.6667, 0.522], ["Si", 0.3337, 0.9998, 0.5217], ["Si", 0.1669, 0.1677, 0.5216], ["Si", 0.3331, 0.5004, 0.5218], ["Si", 0.5005, 0.8336, 0.5216], ["Si", 0.4997, 0.3339, 0.5213], ["Si", 0.6667, 0.6674, 0.5217], ["Si", 0.834, 0.0019, 0.5218], ["Si", 0.666, 0.1672, 0.5217], ["Si", 0.8331, 0.5008, 0.5217], ["Si", 0.0002, 0.8335, 0.5217], ["Si", 0.9999, 0.3342, 0.5218], ["C", 0.1667, 0.5, 0.5085], ["C", 0.3333, 0.8333, 0.5085], ["C", 0.1667, 1.0, 0.5085], ["C", 0.3333, 0.3333, 0.5085], ["C", 0.5, 0.6667, 0.5085], ["C", 0.5, 0.1667, 0.5085], ["C", 0.6667, 0.5, 0.5085], ["C", 0.8333, 0.8333, 0.5085], ["C", 0.6667, 1.0, 0.5085], ["C", 0.8333, 0.3333, 0.5085], ["C", 0.0, 0.6667, 0.5085], ["C", 0.0, 0.1667, 0.5085], ["Si", 0.1667, 0.5, 0.4688], ["Si", 0.3333, 0.8333, 0.4688], ["Si", 0.1667, 1.0, 0.4688], ["Si", 0.3333, 0.3333, 0.4688], ["Si", 0.5, 0.6667, 0.4688], ["Si", 0.5, 0.1667, 0.4688], ["Si", 0.6667, 0.5, 0.4688], ["Si", 0.8333, 0.8333, 0.4688], ["Si", 0.6667, 1.0, 0.4688], ["Si", 0.8333, 0.3333, 0.4688], ["Si", 0.0, 0.6667, 0.4688], ["Si", 0.0, 0.1667, 0.4688], ["C", 0.1667, 0.6667, 0.4556], ["C", 0.3333, 0.0, 0.4556], ["C", 0.1667, 0.1667, 0.4556], ["C", 0.3333, 0.5, 0.4556], ["C", 0.5, 0.8333, 0.4556], ["C", 0.5, 0.3333, 0.4556], ["C", 0.6667, 0.6667, 0.4556], ["C", 0.8333, 0.0, 0.4556], ["C", 0.6667, 0.1667, 0.4556], ["C", 0.8333, 0.5, 0.4556], ["C", 0.0, 0.8333, 0.4556], ["C", 0.0, 0.3333, 0.4556], ["Si", 0.1667, 0.6667, 0.4161], ["Si", 0.3333, 0.0, 0.4161], ["Si", 0.1667, 0.1667, 0.4161], ["Si", 0.3333, 0.5, 0.4161], ["Si", 0.5, 0.8333, 0.4161], ["Si", 0.5, 0.3333, 0.4161], ["Si", 0.6667, 0.6667, 0.4161], ["Si", 0.8333, 0.0, 0.4161], ["Si", 0.6667, 0.1667, 0.4161], ["Si", 0.8333, 0.5, 0.4161], ["Si", 0.0, 0.8333, 0.4161], ["Si", 0.0, 0.3333, 0.4161], ["C", 1.0, 0.5, 0.403], ["C", 0.1667, 0.8333, 0.403], ["C", 0.0, 0.0, 0.403], ["C", 0.1667, 0.3333, 0.403], ["C", 0.3333, 0.6667, 0.403], ["C", 0.3333, 0.1667, 0.403], ["C", 0.5, 0.5, 0.403], ["C", 0.6667, 0.8333, 0.403], ["C", 0.5, 1.0, 0.403], ["C", 0.6667, 0.3333, 0.403], ["C", 0.8333, 0.6667, 0.403], ["C", 0.8333, 0.1667, 0.403], ["Si", 1.0, 0.5, 0.3633], ["Si", 0.1667, 0.8333, 0.3633], ["Si", 0.0, 0.0, 0.3633], ["Si", 0.1667, 0.3333, 0.3633], ["Si", 0.3333, 0.6667, 0.3633], ["Si", 0.3333, 0.1667, 0.3633], ["Si", 0.5, 0.5, 0.3633], ["Si", 0.6667, 0.8333, 0.3633], ["Si", 0.5, 1.0, 0.3633], ["Si", 0.6667, 0.3333, 0.3633], ["Si", 0.8333, 0.6667, 0.3633], ["Si", 0.8333, 0.1667, 0.3633], ["C", 0.1667, 0.6667, 0.3501], ["C", 0.3333, 0.0, 0.3501], ["C", 0.1667, 0.1667, 0.3501], ["C", 0.3333, 0.5, 0.3501], ["C", 0.5, 0.8333, 0.3501], ["C", 0.5, 0.3333, 0.3501], ["C", 0.6667, 0.6667, 0.3501], ["C", 0.8333, 0.0, 0.3501], ["C", 0.6667, 0.1667, 0.3501], ["C", 0.8333, 0.5, 0.3501], ["C", 0.0, 0.8333, 0.3501], ["C", 0.0, 0.3333, 0.3501], ["H", 0.1667, 0.6667, 0.3276], ["H", 0.3333, 0.0, 0.3276], ["H", 0.1667, 0.1667, 0.3276], ["H", 0.3333, 0.5, 0.3276], ["H", 0.5, 0.8333, 0.3276], ["H", 0.5, 0.3333, 0.3276], ["H", 0.6667, 0.6667, 0.3276], ["H", 0.8333, 0.0, 0.3276], ["H", 0.6667, 0.1667, 0.3276], ["H", 0.8333, 0.5, 0.3276], ["H", 0.0, 0.8333, 0.3276], ["H", 0.0, 0.3333, 0.3276], ["Si", 0.0019, 0.499, 0.9986], ["Si", 0.1688, 0.8337, 0.9993], ["Si", 0.0027, 0.9976, 0.0004], ["Si", 0.1717, 0.3346, 0.999], ["Si", 0.3385, 0.6702, 0.9981], ["Si", 0.3349, 0.1664, 0.9999], ["Si", 0.5022, 0.5031, 0.0011], ["Si", 0.6689, 0.8382, 0.999], ["Si", 0.5019, 0.0024, 0.001], ["Si", 0.6649, 0.3331, 0.9999], ["Si", 0.8336, 0.6649, 0.9996], ["Si", 0.8383, 0.1687, 0.999], ["C", 0.1682, 0.6669, 0.0118], ["C", 0.3334, 0.0001, 0.0133], ["C", 0.1688, 0.1666, 0.0128], ["C", 0.3351, 0.5021, 0.0131], ["C", 0.5022, 0.8358, 0.0132], ["C", 0.4999, 0.3334, 0.0134], ["C", 0.6699, 0.6702, 0.0128], ["C", 0.837, 0.0018, 0.0129], ["C", 0.6703, 0.1691, 0.0128], ["C", 0.8342, 0.4988, 0.0125], ["C", 0.001, 0.8304, 0.0131], ["C", 0.004, 0.3349, 0.0125], ["Si", 0.1669, 0.6666, 0.052], ["Si", 0.3329, 0.9997, 0.0528], ["Si", 0.1671, 0.1669, 0.0525], ["Si", 0.3333, 0.5005, 0.0525], ["Si", 0.5003, 0.8334, 0.0525], ["Si", 0.4997, 0.3331, 0.0529], ["Si", 0.6674, 0.6677, 0.0525], ["Si", 0.8338, 0.0004, 0.0524], ["Si", 0.6677, 0.1672, 0.0525], ["Si", 0.8337, 0.4998, 0.0524], ["Si", 0.0, 0.8325, 0.0527], ["Si", 0.0008, 0.3338, 0.0522], ["C", 0.1667, 0.5, 0.0659], ["C", 0.3333, 0.8333, 0.0659], ["C", 0.1667, 1.0, 0.0659], ["C", 0.3333, 0.3333, 0.0659], ["C", 0.5, 0.6667, 0.0659], ["C", 0.5, 0.1667, 0.0659], ["C", 0.6667, 0.5, 0.0659], ["C", 0.8333, 0.8333, 0.0659], ["C", 0.6667, 1.0, 0.0659], ["C", 0.8333, 0.3333, 0.0659], ["C", 0.0, 0.6667, 0.0659], ["C", 0.0, 0.1667, 0.0659], ["Si", 0.1667, 0.5, 0.1055], ["Si", 0.3333, 0.8333, 0.1055], ["Si", 0.1667, 1.0, 0.1055], ["Si", 0.3333, 0.3333, 0.1055], ["Si", 0.5, 0.6667, 0.1055], ["Si", 0.5, 0.1667, 0.1055], ["Si", 0.6667, 0.5, 0.1055], ["Si", 0.8333, 0.8333, 0.1055], ["Si", 0.6667, 1.0, 0.1055], ["Si", 0.8333, 0.3333, 0.1055], ["Si", 0.0, 0.6667, 0.1055], ["Si", 0.0, 0.1667, 0.1055], ["C", 0.1667, 0.6667, 0.1188], ["C", 0.3333, 0.0, 0.1188], ["C", 0.1667, 0.1667, 0.1188], ["C", 0.3333, 0.5, 0.1188], ["C", 0.5, 0.8333, 0.1188], ["C", 0.5, 0.3333, 0.1188], ["C", 0.6667, 0.6667, 0.1188], ["C", 0.8333, 0.0, 0.1188], ["C", 0.6667, 0.1667, 0.1188], ["C", 0.8333, 0.5, 0.1188], ["C", 0.0, 0.8333, 0.1188], ["C", 0.0, 0.3333, 0.1188], ["Si", 0.1667, 0.6667, 0.1583], ["Si", 0.3333, 0.0, 0.1583], ["Si", 0.1667, 0.1667, 0.1583], ["Si", 0.3333, 0.5, 0.1583], ["Si", 0.5, 0.8333, 0.1583], ["Si", 0.5, 0.3333, 0.1583], ["Si", 0.6667, 0.6667, 0.1583], ["Si", 0.8333, 0.0, 0.1583], ["Si", 0.6667, 0.1667, 0.1583], ["Si", 0.8333, 0.5, 0.1583], ["Si", 0.0, 0.8333, 0.1583], ["Si", 0.0, 0.3333, 0.1583], ["C", 1.0, 0.5, 0.1714], ["C", 0.1667, 0.8333, 0.1714], ["C", 0.0, 0.0, 0.1714], ["C", 0.1667, 0.3333, 0.1714], ["C", 0.3333, 0.6667, 0.1714], ["C", 0.3333, 0.1667, 0.1714], ["C", 0.5, 0.5, 0.1714], ["C", 0.6667, 0.8333, 0.1714], ["C", 0.5, 1.0, 0.1714], ["C", 0.6667, 0.3333, 0.1714], ["C", 0.8333, 0.6667, 0.1714], ["C", 0.8333, 0.1667, 0.1714], ["Si", 1.0, 0.5, 0.2111], ["Si", 0.1667, 0.8333, 0.2111], ["Si", 0.0, 0.0, 0.2111], ["Si", 0.1667, 0.3333, 0.2111], ["Si", 0.3333, 0.6667, 0.2111], ["Si", 0.3333, 0.1667, 0.2111], ["Si", 0.5, 0.5, 0.2111], ["Si", 0.6667, 0.8333, 0.2111], ["Si", 0.5, 1.0, 0.2111], ["Si", 0.6667, 0.3333, 0.2111], ["Si", 0.8333, 0.6667, 0.2111], ["Si", 0.8333, 0.1667, 0.2111], ["C", 0.1667, 0.6667, 0.2243], ["C", 0.3333, 0.0, 0.2243], ["C", 0.1667, 0.1667, 0.2243], ["C", 0.3333, 0.5, 0.2243], ["C", 0.5, 0.8333, 0.2243], ["C", 0.5, 0.3333, 0.2243], ["C", 0.6667, 0.6667, 0.2243], ["C", 0.8333, 0.0, 0.2243], ["C", 0.6667, 0.1667, 0.2243], ["C", 0.8333, 0.5, 0.2243], ["C", 0.0, 0.8333, 0.2243], ["C", 0.0, 0.3333, 0.2243], ["H", 0.1667, 0.6667, 0.2467], ["H", 0.3333, 0.0, 0.2467], ["H", 0.1667, 0.1667, 0.2467], ["H", 0.3333, 0.5, 0.2467], ["H", 0.5, 0.8333, 0.2467], ["H", 0.5, 0.3333, 0.2467], ["H", 0.6667, 0.6667, 0.2467], ["H", 0.8333, 0.0, 0.2467], ["H", 0.6667, 0.1667, 0.2467], ["H", 0.8333, 0.5, 0.2467], ["H", 0.0, 0.8333, 0.2467], ["H", 0.0, 0.3333, 0.2467], ["Ca", 0.6001, 0.0213, 0.7591], ["Zr", 0.0733, 0.9959, 0.6946], ["O", 0.5559, 0.6812, 0.6587], ["O", 0.1635, 0.8282, 0.6093], ["O", 0.888, 0.4458, 0.8603], ["Ca", 0.3188, 0.8097, 0.7063], ["O", 0.7649, 0.0691, 0.8691], ["O", 0.8368, 0.6601, 0.9645], ["O", 0.0648, 0.9558, 0.7756], ["Ca", 0.2414, 0.236, 0.638], ["O", 0.5769, 0.9877, 0.8222], ["O", 0.1188, 0.8453, 0.711], ["O", 0.6412, 0.1977, 0.6602], ["Zr", 0.4623, 0.5198, 0.8714], ["Zr", 0.8011, 0.3564, 0.6365], ["O", 0.8318, 0.6818, 0.6095], ["O", 0.4216, 0.039, 0.7792], ["O", 0.3368, 0.5054, 0.839], ["O", 0.6473, 0.5398, 0.8581], ["O", 0.0475, 0.1613, 0.6694], ["O", 0.78, 0.2903, 0.91], ["O", 0.5029, 0.5037, 0.608], ["O", 0.4155, 0.8819, 0.665], ["Ca", 0.2673, 0.0369, 0.7491], ["O", 0.3565, 0.9796, 0.8583], ["O", 0.1766, 0.3298, 0.9649], ["O", 0.9925, 0.491, 0.9638], ["O", 0.9849, 0.501, 0.6094], ["Zr", 0.0333, 0.9116, 0.8159], ["Ca", 0.5145, 0.9023, 0.8702], ["Zr", 0.0235, 0.2974, 0.6936], ["Zr", 0.3486, 0.9933, 0.937], ["O", 0.498, 0.0132, 0.9669], ["Ca", 0.6263, 0.3284, 0.8789], ["O", 0.6983, 0.9631, 0.6659], ["Zr", 0.2095, 0.2978, 0.8271], ["O", 0.1921, 0.1728, 0.7196], ["O", 0.6842, 0.8595, 0.6088], ["Ca", 0.0291, 0.6927, 0.8697], ["O", 0.3443, 0.167, 0.9648], ["Ca", 0.7749, 0.5022, 0.8251], ["O", 0.6521, 0.469, 0.918], ["Ca", 0.8705, 0.6385, 0.6982], ["O", 0.8447, 0.917, 0.8233], ["O", 0.957, 0.6415, 0.9149], ["Ca", 0.662, 0.0184, 0.9377], ["O", 0.16, 0.342, 0.6092], ["Ca", 0.0087, 0.1535, 0.9389], ["O", 0.2143, 0.474, 0.6987], ["Ca", 0.4085, 0.0686, 0.6405], ["Zr", 0.4444, 0.0821, 0.8195], ["O", 0.9992, 0.2414, 0.838], ["O", 0.8863, 0.9421, 0.716], ["O", 0.6596, 0.3511, 0.608], ["O", 0.985, 0.712, 0.8226], ["Ca", 0.2104, 0.5065, 0.9355], ["Zr", 0.6294, 0.0754, 0.6929], ["Zr", 0.8242, 0.4559, 0.9369], ["Zr", 0.462, 0.3494, 0.9377], ["O", 0.5049, 0.9844, 0.609], ["O", 0.814, 0.1106, 0.781], ["Ca", 0.6187, 0.6841, 0.933], ["Zr", 0.6972, 0.8101, 0.696], ["O", 0.6554, 0.3389, 0.9652], ["O", 0.3416, 0.1665, 0.6073], ["O", 0.8248, 0.2007, 0.6088], ["O", 0.0437, 0.9238, 0.8628], ["O", 0.0099, 0.9855, 0.9663], ["O", 0.5993, 0.2711, 0.8289], ["Zr", 0.986, 0.8232, 0.9374], ["O", 0.8899, 0.8185, 0.6675], ["O", 0.5072, 0.5037, 0.9669], ["O", 0.7855, 0.5148, 0.6578], ["O", 0.4175, 0.1775, 0.9096], ["O", 0.1896, 0.2833, 0.7877], ["O", 0.6684, 0.8477, 0.9652], ["Zr", 0.9136, 0.286, 0.8772], ["O", 0.1662, 0.942, 0.912], ["Zr", 0.0106, 0.8423, 0.6315], ["O", 0.8427, 0.1682, 0.9649], ["Ca", 0.1668, 0.5194, 0.635], ["O", 0.5624, 0.7294, 0.8845], ["O", 0.0645, 0.3207, 0.9033], ["Zr", 0.2492, 0.0702, 0.8747], ["O", 0.3553, 0.6811, 0.6095], ["O", 0.4478, 0.3698, 0.6628], ["O", 0.8223, 0.2007, 0.7128], ["O", 0.4695, 0.0491, 0.7187], ["Ca", 0.011, 0.1188, 0.7595], ["Ca", 0.3977, 0.4233, 0.7049], ["O", 0.2402, 0.0944, 0.8252], ["Zr", 0.7956, 0.0719, 0.8214], ["O", 0.344, 0.6734, 0.9646], ["Ca", 0.804, 0.8563, 0.8722], ["O", 0.6513, 0.6093, 0.7064], ["O", 0.3303, 0.2823, 0.8651], ["O", 0.1738, 0.9986, 0.6565], ["O", 0.0108, 0.0013, 0.6086], ["O", 0.4514, 0.9277, 0.9133], ["O", 0.8575, 0.8784, 0.9176], ["Ca", 0.8739, 0.0635, 0.6348], ["O", 0.572, 0.8689, 0.7174], ["Zr", 0.6085, 0.5328, 0.6436], ["Zr", 0.5201, 0.8298, 0.6361], ["O", 0.9698, 0.3779, 0.6622], ["O", 0.3948, 0.463, 0.9138], ["O", 0.1722, 0.8461, 0.9642]]}, "structure_after_r2scan": {"lattice_angstrom": [[9.228, 5.328, 0.0], [-9.228, 5.328, 0.0], [0.0, 0.0, 47.71]], "sites_fractional": [["Si", 0.9983, 0.4997, 0.5755], ["Si", 0.1686, 0.831, 0.5743], ["Si", 0.0037, 0.0014, 0.5735], ["Si", 0.1649, 0.3332, 0.5749], ["Si", 0.3363, 0.6663, 0.5747], ["Si", 0.3356, 0.1644, 0.5739], ["Si", 0.4979, 0.4987, 0.5732], ["Si", 0.6702, 0.8365, 0.5743], ["Si", 0.5007, 0.996, 0.5751], ["Si", 0.6624, 0.3355, 0.5746], ["Si", 0.8306, 0.6664, 0.5747], ["Si", 0.8313, 0.1741, 0.5743], ["C", 0.1674, 0.6645, 0.5621], ["C", 0.3344, 0.9967, 0.5613], ["C", 0.1683, 0.1677, 0.5615], ["C", 0.3315, 0.4991, 0.5613], ["C", 0.5018, 0.8322, 0.5611], ["C", 0.4988, 0.3333, 0.5605], ["C", 0.6666, 0.668, 0.5613], ["C", 0.8365, 0.0053, 0.5622], ["C", 0.6628, 0.1675, 0.5617], ["C", 0.8327, 0.5007, 0.5619], ["C", 0.0002, 0.8324, 0.5616], ["C", 0.9999, 0.3354, 0.5613], ["Si", 0.1668, 0.6658, 0.522], ["Si", 0.3337, 0.9991, 0.5218], ["Si", 0.1669, 0.1671, 0.5217], ["Si", 0.3327, 0.4998, 0.5217], ["Si", 0.5, 0.8328, 0.5217], ["Si", 0.4999, 0.3331, 0.5214], ["Si", 0.6667, 0.6669, 0.5217], ["Si", 0.8341, 0.0013, 0.5219], ["Si", 0.6655, 0.1668, 0.5219], ["Si", 0.8332, 0.5, 0.522], ["Si", 1.0, 0.8329, 0.5217], ["Si", 0.0, 0.3339, 0.5218], ["C", 0.1667, 0.5, 0.5085], ["C", 0.3333, 0.8333, 0.5085], ["C", 0.1667, 1.0, 0.5085], ["C", 0.3333, 0.3333, 0.5085], ["C", 0.5, 0.6667, 0.5085], ["C", 0.5, 0.1667, 0.5085], ["C", 0.6667, 0.5, 0.5085], ["C", 0.8333, 0.8333, 0.5085], ["C", 0.6667, 1.0, 0.5085], ["C", 0.8333, 0.3333, 0.5085], ["C", 0.0, 0.6667, 0.5085], ["C", 0.0, 0.1667, 0.5085], ["Si", 0.1667, 0.5, 0.4688], ["Si", 0.3333, 0.8333, 0.4688], ["Si", 0.1667, 1.0, 0.4688], ["Si", 0.3333, 0.3333, 0.4688], ["Si", 0.5, 0.6667, 0.4688], ["Si", 0.5, 0.1667, 0.4688], ["Si", 0.6667, 0.5, 0.4688], ["Si", 0.8333, 0.8333, 0.4688], ["Si", 0.6667, 1.0, 0.4688], ["Si", 0.8333, 0.3333, 0.4688], ["Si", 0.0, 0.6667, 0.4688], ["Si", 0.0, 0.1667, 0.4688], ["C", 0.1667, 0.6667, 0.4556], ["C", 0.3333, 0.0, 0.4556], ["C", 0.1667, 0.1667, 0.4556], ["C", 0.3333, 0.5, 0.4556], ["C", 0.5, 0.8333, 0.4556], ["C", 0.5, 0.3333, 0.4556], ["C", 0.6667, 0.6667, 0.4556], ["C", 0.8333, 0.0, 0.4556], ["C", 0.6667, 0.1667, 0.4556], ["C", 0.8333, 0.5, 0.4556], ["C", 0.0, 0.8333, 0.4556], ["C", 0.0, 0.3333, 0.4556], ["Si", 0.1667, 0.6667, 0.4161], ["Si", 0.3333, 0.0, 0.4161], ["Si", 0.1667, 0.1667, 0.4161], ["Si", 0.3333, 0.5, 0.4161], ["Si", 0.5, 0.8333, 0.4161], ["Si", 0.5, 0.3333, 0.4161], ["Si", 0.6667, 0.6667, 0.4161], ["Si", 0.8333, 0.0, 0.4161], ["Si", 0.6667, 0.1667, 0.4161], ["Si", 0.8333, 0.5, 0.4161], ["Si", 0.0, 0.8333, 0.4161], ["Si", 0.0, 0.3333, 0.4161], ["C", 1.0, 0.5, 0.403], ["C", 0.1667, 0.8333, 0.403], ["C", 0.0, 0.0, 0.403], ["C", 0.1667, 0.3333, 0.403], ["C", 0.3333, 0.6667, 0.403], ["C", 0.3333, 0.1667, 0.403], ["C", 0.5, 0.5, 0.403], ["C", 0.6667, 0.8333, 0.403], ["C", 0.5, 1.0, 0.403], ["C", 0.6667, 0.3333, 0.403], ["C", 0.8333, 0.6667, 0.403], ["C", 0.8333, 0.1667, 0.403], ["Si", 1.0, 0.5, 0.3633], ["Si", 0.1667, 0.8333, 0.3633], ["Si", 0.0, 0.0, 0.3633], ["Si", 0.1667, 0.3333, 0.3633], ["Si", 0.3333, 0.6667, 0.3633], ["Si", 0.3333, 0.1667, 0.3633], ["Si", 0.5, 0.5, 0.3633], ["Si", 0.6667, 0.8333, 0.3633], ["Si", 0.5, 1.0, 0.3633], ["Si", 0.6667, 0.3333, 0.3633], ["Si", 0.8333, 0.6667, 0.3633], ["Si", 0.8333, 0.1667, 0.3633], ["C", 0.1667, 0.6667, 0.3501], ["C", 0.3333, 0.0, 0.3501], ["C", 0.1667, 0.1667, 0.3501], ["C", 0.3333, 0.5, 0.3501], ["C", 0.5, 0.8333, 0.3501], ["C", 0.5, 0.3333, 0.3501], ["C", 0.6667, 0.6667, 0.3501], ["C", 0.8333, 0.0, 0.3501], ["C", 0.6667, 0.1667, 0.3501], ["C", 0.8333, 0.5, 0.3501], ["C", 0.0, 0.8333, 0.3501], ["C", 0.0, 0.3333, 0.3501], ["H", 0.1667, 0.6667, 0.3276], ["H", 0.3333, 0.0, 0.3276], ["H", 0.1667, 0.1667, 0.3276], ["H", 0.3333, 0.5, 0.3276], ["H", 0.5, 0.8333, 0.3276], ["H", 0.5, 0.3333, 0.3276], ["H", 0.6667, 0.6667, 0.3276], ["H", 0.8333, 0.0, 0.3276], ["H", 0.6667, 0.1667, 0.3276], ["H", 0.8333, 0.5, 0.3276], ["H", 0.0, 0.8333, 0.3276], ["H", 0.0, 0.3333, 0.3276], ["Si", 0.9974, 0.4963, 0.9992], ["Si", 0.1649, 0.8311, 0.9994], ["Si", 0.9986, 0.9946, 0.0008], ["Si", 0.1674, 0.3311, 0.9995], ["Si", 0.3344, 0.6655, 0.9984], ["Si", 0.3319, 0.1642, 0.0004], ["Si", 0.4996, 0.5009, 0.0012], ["Si", 0.6666, 0.8377, 0.999], ["Si", 0.4985, 0.0003, 0.0011], ["Si", 0.6624, 0.3307, 0.0002], ["Si", 0.8309, 0.6619, 0.0001], ["Si", 0.8369, 0.1667, 0.9992], ["C", 0.1656, 0.6645, 0.0116], ["C", 0.3305, 0.9979, 0.0134], ["C", 0.1657, 0.1638, 0.0129], ["C", 0.3324, 0.4991, 0.0131], ["C", 0.4983, 0.8328, 0.0129], ["C", 0.4977, 0.3318, 0.0134], ["C", 0.6674, 0.6687, 0.0125], ["C", 0.8344, 0.9999, 0.0131], ["C", 0.668, 0.1666, 0.0127], ["C", 0.8312, 0.4964, 0.0129], ["C", 0.9983, 0.8283, 0.0132], ["C", 0.0014, 0.3334, 0.0127], ["Si", 0.1666, 0.6662, 0.052], ["Si", 0.3323, 0.9993, 0.0529], ["Si", 0.1665, 0.1663, 0.0526], ["Si", 0.3328, 0.5, 0.0526], ["Si", 0.4995, 0.8329, 0.0525], ["Si", 0.4994, 0.3328, 0.0529], ["Si", 0.6671, 0.6676, 0.0525], ["Si", 0.8333, 1.0, 0.0526], ["Si", 0.6674, 0.1668, 0.0525], ["Si", 0.833, 0.4992, 0.0526], ["Si", 0.9996, 0.832, 0.0528], ["Si", 0.0003, 0.3334, 0.0524], ["C", 0.1667, 0.5, 0.0659], ["C", 0.3333, 0.8333, 0.0659], ["C", 0.1667, 1.0, 0.0659], ["C", 0.3333, 0.3333, 0.0659], ["C", 0.5, 0.6667, 0.0659], ["C", 0.5, 0.1667, 0.0659], ["C", 0.6667, 0.5, 0.0659], ["C", 0.8333, 0.8333, 0.0659], ["C", 0.6667, 1.0, 0.0659], ["C", 0.8333, 0.3333, 0.0659], ["C", 0.0, 0.6667, 0.0659], ["C", 0.0, 0.1667, 0.0659], ["Si", 0.1667, 0.5, 0.1055], ["Si", 0.3333, 0.8333, 0.1055], ["Si", 0.1667, 1.0, 0.1055], ["Si", 0.3333, 0.3333, 0.1055], ["Si", 0.5, 0.6667, 0.1055], ["Si", 0.5, 0.1667, 0.1055], ["Si", 0.6667, 0.5, 0.1055], ["Si", 0.8333, 0.8333, 0.1055], ["Si", 0.6667, 1.0, 0.1055], ["Si", 0.8333, 0.3333, 0.1055], ["Si", 0.0, 0.6667, 0.1055], ["Si", 0.0, 0.1667, 0.1055], ["C", 0.1667, 0.6667, 0.1188], ["C", 0.3333, 0.0, 0.1188], ["C", 0.1667, 0.1667, 0.1188], ["C", 0.3333, 0.5, 0.1188], ["C", 0.5, 0.8333, 0.1188], ["C", 0.5, 0.3333, 0.1188], ["C", 0.6667, 0.6667, 0.1188], ["C", 0.8333, 0.0, 0.1188], ["C", 0.6667, 0.1667, 0.1188], ["C", 0.8333, 0.5, 0.1188], ["C", 0.0, 0.8333, 0.1188], ["C", 0.0, 0.3333, 0.1188], ["Si", 0.1667, 0.6667, 0.1583], ["Si", 0.3333, 0.0, 0.1583], ["Si", 0.1667, 0.1667, 0.1583], ["Si", 0.3333, 0.5, 0.1583], ["Si", 0.5, 0.8333, 0.1583], ["Si", 0.5, 0.3333, 0.1583], ["Si", 0.6667, 0.6667, 0.1583], ["Si", 0.8333, 0.0, 0.1583], ["Si", 0.6667, 0.1667, 0.1583], ["Si", 0.8333, 0.5, 0.1583], ["Si", 0.0, 0.8333, 0.1583], ["Si", 0.0, 0.3333, 0.1583], ["C", 1.0, 0.5, 0.1714], ["C", 0.1667, 0.8333, 0.1714], ["C", 0.0, 0.0, 0.1714], ["C", 0.1667, 0.3333, 0.1714], ["C", 0.3333, 0.6667, 0.1714], ["C", 0.3333, 0.1667, 0.1714], ["C", 0.5, 0.5, 0.1714], ["C", 0.6667, 0.8333, 0.1714], ["C", 0.5, 1.0, 0.1714], ["C", 0.6667, 0.3333, 0.1714], ["C", 0.8333, 0.6667, 0.1714], ["C", 0.8333, 0.1667, 0.1714], ["Si", 1.0, 0.5, 0.2111], ["Si", 0.1667, 0.8333, 0.2111], ["Si", 0.0, 0.0, 0.2111], ["Si", 0.1667, 0.3333, 0.2111], ["Si", 0.3333, 0.6667, 0.2111], ["Si", 0.3333, 0.1667, 0.2111], ["Si", 0.5, 0.5, 0.2111], ["Si", 0.6667, 0.8333, 0.2111], ["Si", 0.5, 1.0, 0.2111], ["Si", 0.6667, 0.3333, 0.2111], ["Si", 0.8333, 0.6667, 0.2111], ["Si", 0.8333, 0.1667, 0.2111], ["C", 0.1667, 0.6667, 0.2243], ["C", 0.3333, 0.0, 0.2243], ["C", 0.1667, 0.1667, 0.2243], ["C", 0.3333, 0.5, 0.2243], ["C", 0.5, 0.8333, 0.2243], ["C", 0.5, 0.3333, 0.2243], ["C", 0.6667, 0.6667, 0.2243], ["C", 0.8333, 0.0, 0.2243], ["C", 0.6667, 0.1667, 0.2243], ["C", 0.8333, 0.5, 0.2243], ["C", 0.0, 0.8333, 0.2243], ["C", 0.0, 0.3333, 0.2243], ["H", 0.1667, 0.6667, 0.2467], ["H", 0.3333, 0.0, 0.2467], ["H", 0.1667, 0.1667, 0.2467], ["H", 0.3333, 0.5, 0.2467], ["H", 0.5, 0.8333, 0.2467], ["H", 0.5, 0.3333, 0.2467], ["H", 0.6667, 0.6667, 0.2467], ["H", 0.8333, 0.0, 0.2467], ["H", 0.6667, 0.1667, 0.2467], ["H", 0.8333, 0.5, 0.2467], ["H", 0.0, 0.8333, 0.2467], ["H", 0.0, 0.3333, 0.2467], ["Ca", 0.5497, 0.9979, 0.7605], ["Zr", 0.0571, 0.9646, 0.6946], ["O", 0.5525, 0.6576, 0.6573], ["O", 0.1616, 0.8214, 0.6089], ["O", 0.8693, 0.432, 0.8593], ["Ca", 0.3149, 0.8286, 0.7054], ["O", 0.717, 0.0742, 0.8678], ["O", 0.8349, 0.6511, 0.9651], ["O", 0.995, 0.9409, 0.7792], ["Ca", 0.2333, 0.2172, 0.6371], ["O", 0.5264, 0.9472, 0.8229], ["O", 0.0956, 0.8092, 0.709], ["O", 0.653, 0.1847, 0.6611], ["Zr", 0.4207, 0.4881, 0.8727], ["Zr", 0.8105, 0.3458, 0.6368], ["O", 0.8287, 0.6741, 0.6096], ["O", 0.3831, 0.0353, 0.7803], ["O", 0.2894, 0.4749, 0.8413], ["O", 0.6102, 0.5141, 0.8593], ["O", 0.037, 0.1252, 0.6679], ["O", 0.7739, 0.2855, 0.9112], ["O", 0.4978, 0.4971, 0.6072], ["O", 0.4164, 0.8733, 0.6647], ["Ca", 0.2197, 0.0971, 0.7658], ["O", 0.3017, 0.9302, 0.8593], ["O", 0.1685, 0.324, 0.9653], ["O", 0.9849, 0.4879, 0.9642], ["O", 0.9907, 0.4941, 0.6103], ["Zr", 0.9801, 0.8831, 0.8187], ["Ca", 0.4812, 0.8793, 0.872], ["Zr", 0.0387, 0.2677, 0.6939], ["Zr", 0.3356, 0.9854, 0.9385], ["O", 0.492, 0.0121, 0.9669], ["Ca", 0.6079, 0.3033, 0.8811], ["O", 0.6948, 0.9416, 0.6659], ["Zr", 0.1776, 0.2706, 0.8274], ["O", 0.1348, 0.1504, 0.7203], ["O", 0.6808, 0.8517, 0.6087], ["Ca", 0.0258, 0.6766, 0.8674], ["O", 0.3394, 0.163, 0.9652], ["Ca", 0.7358, 0.4696, 0.8264], ["O", 0.6416, 0.4569, 0.9173], ["Ca", 0.8626, 0.6194, 0.6986], ["O", 0.7881, 0.8752, 0.8295], ["O", 0.949, 0.6407, 0.9135], ["Ca", 0.6632, 0.0338, 0.9378], ["O", 0.1593, 0.3323, 0.6092], ["Ca", 0.0082, 0.146, 0.9383], ["O", 0.2279, 0.4454, 0.6898], ["Ca", 0.4209, 0.0732, 0.6415], ["Zr", 0.4043, 0.0478, 0.8212], ["O", 0.9641, 0.2038, 0.8373], ["O", 0.8641, 0.89, 0.7163], ["O", 0.6606, 0.349, 0.6093], ["O", 0.9393, 0.6848, 0.8227], ["Ca", 0.1707, 0.4887, 0.9376], ["Zr", 0.6452, 0.0648, 0.6938], ["Zr", 0.8164, 0.4581, 0.9372], ["Zr", 0.4566, 0.3441, 0.9385], ["O", 0.5032, 0.9765, 0.6094], ["O", 0.7586, 0.0725, 0.7833], ["Ca", 0.524, 0.681, 0.9364], ["Zr", 0.6785, 0.7799, 0.6945], ["O", 0.6516, 0.3362, 0.9654], ["O", 0.3414, 0.1562, 0.6073], ["O", 0.823, 0.1935, 0.6084], ["O", 0.0104, 0.8894, 0.8645], ["O", 0.9996, 0.9788, 0.9666], ["O", 0.5569, 0.2361, 0.8325], ["Zr", 0.9611, 0.8172, 0.9374], ["O", 0.8865, 0.8008, 0.6671], ["O", 0.5018, 0.5013, 0.9668], ["O", 0.7915, 0.5026, 0.6578], ["O", 0.4093, 0.1664, 0.9098], ["O", 0.1978, 0.2672, 0.7878], ["O", 0.6631, 0.8511, 0.9652], ["Zr", 0.893, 0.2734, 0.8764], ["O", 0.1489, 0.9533, 0.915], ["Zr", 0.0119, 0.8349, 0.6313], ["O", 0.8456, 0.1675, 0.965], ["Ca", 0.1703, 0.5013, 0.6376], ["O", 0.519, 0.6988, 0.8848], ["O", 0.0475, 0.3116, 0.9023], ["Zr", 0.2144, 0.0424, 0.876], ["O", 0.3482, 0.6696, 0.6098], ["O", 0.4558, 0.3421, 0.6594], ["O", 0.8393, 0.1738, 0.7153], ["O", 0.49, 0.0547, 0.718], ["Ca", 0.9029, 0.0475, 0.7519], ["Ca", 0.4116, 0.4096, 0.6999], ["O", 0.1979, 0.0593, 0.8249], ["Zr", 0.7486, 0.0357, 0.824], ["O", 0.3373, 0.6593, 0.9642], ["Ca", 0.7569, 0.772, 0.8751], ["O", 0.6394, 0.5832, 0.7067], ["O", 0.2872, 0.2512, 0.865], ["O", 0.1762, 0.9809, 0.6581], ["O", 0.0111, 0.9961, 0.6091], ["O", 0.4338, 0.9055, 0.9158], ["O", 0.8387, 0.8742, 0.9168], ["Ca", 0.8661, 0.0529, 0.6341], ["O", 0.569, 0.8534, 0.7177], ["Zr", 0.6138, 0.5127, 0.6402], ["Zr", 0.5142, 0.8155, 0.6355], ["O", 0.9653, 0.3418, 0.6622], ["O", 0.3681, 0.4402, 0.9149], ["O", 0.1645, 0.8403, 0.9644]]}, "definitions": "The barrier for holes is the channel's valence edge less the insulator's, and that for electrons is the insulator's conduction edge less the channel's. By our own rule, the glass's valence edge passes over one filled level for every 20 anions, which in oxides usually puts it 0.2 to 0.7 eV under the highest, and with nitrogen can put it further. Its conduction edge passes over up to as many empty levels that are spread over fewer than ten atoms.", "run_times": ["r²SCAN and HSE06 on the channel's crystal (8 atoms): 8 s on 16 vCPUs (Intel Xeon).", "melt, quench and vibrations of the glass with PET-MAD, 6 runs (105 atoms): 1,659 to 1,747 s each on 4 vCPUs (AMD EPYC).", "r²SCAN relaxation of the glass in the DFT code, 6 runs (105 atoms): 138 to 1,186 s each on 16 vCPUs (AMD EPYC, Intel Xeon).", "levels of the glass in the DFT code, once with HSE06 and twice with dielectric-dependent PBE0, 6 runs (105 atoms): 215 to 471 s each on 16 vCPUs (AMD EPYC, Intel Xeon).", "melt and quench of the insulator on the channel with PET-MAD, 10 runs (275 atoms): 671 to 1,191 s each on 16 vCPUs (AMD EPYC, Intel Xeon).", "r²SCAN relaxation of the stack in the DFT code, 10 runs (371 atoms): 197 to 833 s each on 16 vCPUs (AMD EPYC, Intel Xeon)."]}